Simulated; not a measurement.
{"formula": "BN", "crystal": "cubic BN", "space_group": "F-43m", "property": "how much a point defect lowers the lattice thermal conductivity", "of": {"defect": "Cu between the atoms", "charge": -1, "unpaired_electrons": 0, "masses_amu": {"Cu": 63.5}, "1e20_per_cm3_as_percent_of_the_atoms": 0.059}, "series": ["Defects between the atoms in cubic BN, at a charge of −1, as scatterers of heat", "Cu between the atoms in cubic BN, at each charge, as a scatterer of heat", "Cu between the atoms in different crystals, at a charge of −1, as a scatterer of heat"], "method": {"programs": "VASP 6.6.1 for the forces, phono3py 4.13 for three-phonon scattering and the Boltzmann equation, FourPhonon 1.3 for four-phonon scattering, and our own scripts for the sum over the three lowest branches, isotope scattering (by Tamura's formula), relaxations, force constants and T-matrix", "steps": ["The defect's spin and starting structure were taken from a separate search of ours in VASP, among several structures. ", "It was relaxed in r²SCAN in supercells of 64 and 216 sites, and from r²SCAN's structure in HSE06 and in PBEsol in 64, each at that method's own lattice constants, in a uniform background charge. Since one k-point can distort a defect in the small supercell, r²SCAN relaxed it there with 4 symmetric ones, and the force that one alone then leaves was taken out of the other two methods' relaxations. Its distances and stretching constants are given for the large supercell in r²SCAN, and for the small one in the other two.", "In each of those, force constants were calculated for the guest and its first neighbours, and for any far-moved or spin-bearing atoms and their neighbours, by moves of ±0.02 Å, with symmetry used for equivalent atoms. In r²SCAN's small supercell that was done for the nearest 21 atoms, out to about the second neighbours, and every method takes the outer ones' part from there. HSE06 and PBEsol take the change from the small supercell to the large one from r²SCAN. Further out, to about 7 Å, the change in the force constants comes from the defect's strain and the pure crystal's third-order constants.", "Each phonon's rate of scattering is the T-matrix's, which holds to all orders for one defect in an endless crystal (after Mingo and others, 2010). It's averaged over the defect's orientations, multiplied by the concentration, and added to the phonon's other rates. A rate that is given for a frequency is a weighted mean over the phonons within about 12% of it, each scaled to it as the fourth power (or within about 20% and as the square, for the pure crystal's). So near a sharp resonance it can be far from the rate at that very frequency. Mass and bonds interfere, so their separate parts don't add up to the whole. A resonance here is a frequency at which one scattering channel's phase shift rises through an odd multiple of π/2, where that channel scatters as strongly as it can. It may be sharp or very broad, and is counted only if the shift goes on by at least 0.1π before it falls back. The shifts are found with the crystal's spectrum smoothed over about 0.2% of its highest frequency, so a resonance that needs a sharper feature of that spectrum, such as a flat band's edge, isn't counted. In 200 tests on coarser grids of frequencies and wavevectors, 96% gave the same result within 3%. In the others the lowest resonance moved by up to 60%, or was found on only one grid.", "The pure crystal was relaxed in each method, at 0 K and with no thermal expansion. HSE06's was relaxed in r²SCAN with the hybrid's change in the forces and stress added, as found in a supercell of 64 atoms.", "Its harmonic force constants come from moving each atom by ±0.02 Å, in r²SCAN in a supercell of 216 atoms. HSE06's and PBEsol's are those, plus the method's own difference from r²SCAN in 64 atoms. Each supercell has one k-point, away from Γ, and a cutoff of 420 eV. The dipoles' long-range part has VASP's Born charges in PBEsol, and the electronic permittivity in r²SCAN from our DFT code. It's multiplied by 0.97 in HSE06 and 0.83 in PBEsol, as fitted to their distant force constants.", "Its third- and fourth-order constants were fitted to the forces in small, randomly shaken supercells, in r²SCAN and in PBEsol. HSE06 has no fit of its own. It takes r²SCAN's, with the third order multiplied by 1.06, the ratio of the two methods' cubic forces in one shaken supercell.", "The conductivity is the lattice's alone, with three-phonon, four-phonon and natural isotope scattering, and is a mean over directions unless one is named. Relaxation times were summed over a mesh of 29,791 wavevectors, except in the three lowest branches, which our own script summed over 6,000 distinct ones that crowd towards Γ. There the three- and four-phonon rates are interpolated, with the three-phonon ones near Γ calculated on meshes two and four times as fine. For longer waves than were calculated, both are taken to fall as the square of the frequency. What the full solution of the Boltzmann equation adds to the relaxation times' result was taken from a mesh of 9,261 wavevectors, and the tunnelling between branches was added."], "known_error": "This method missed our pass mark against measurements at 300 K. For 11 impurities that give few free carriers, r²SCAN's added thermal resistivity is typically off by a factor of 1.6, either way, where the mark was 1.5. The worst three are off by 2.5 to 3, and the conductivity itself typically by 22%. Of 21 pairs of their samples that differ clearly, 15 are in the right order. A twelfth impurity gave no result. No interstitial is in that check. It's much worse for dopants that give free carriers. For five in Si, 3C-SiC and GaN, the measured added resistivity is typically four times r²SCAN's, and can be far more, probably because the carriers' own scattering is left out. So these values aren't those of a crystal with that many free carriers. The change in the force constants is cut off beyond the nearest atoms, in every method alike. Against r²SCAN's own forces for a frozen sound wave, on ten dopants, that put the bonds' part of the scattering off by about 10% in the middle of the acoustic band, and by a typical factor of 1.5 (2.7 at worst) at the lowest frequencies tested, either way. Against published calculations of 12 defects, r²SCAN's added resistivity is within 40% for nine. For three shallow dopants it's about two to four times smaller than theirs, which we haven't explained."}, "structure": {"host": {"sites_in_r²SCAN": [["B", "4a", 0.0, 0.0, 0.0], ["N", "4c", 0.25, 0.25, 0.25]], "starting_structure": "a measured one from the Crystallography Open Database"}, "the_guest's_place_in_r²SCAN_as_fractions_of_the_cell": [0.035, 0.492, 0.535], "nearby_atoms_in_r²SCAN_in_Å_from_the_guest_with_x_along_a_and_y_in_the_plane_of_a_and_b": [["Cu", 0.0, 0.0, 0.0], ["B", -1.21, 0.3, -1.21], ["N", 0.97, 1.14, 0.97], ["N", -1.21, -1.03, 0.9], ["N", 0.9, -1.03, -1.21], ["N", -0.89, 1.49, -0.89], ["B", 1.72, 0.08, 1.71], ["B", -0.17, -1.79, 1.69], ["B", 1.69, -1.79, -0.17], ["B", 1.74, 1.89, -0.08], ["B", -0.08, 1.89, 1.73], ["B", 1.69, 0.0, -1.96], ["B", -1.96, 0.0, 1.69], ["B", -1.99, -1.84, -0.1], ["B", -0.1, -1.84, -1.99], ["B", -0.04, 2.02, -1.94], ["B", -1.94, 2.02, -0.04]]}, "notes": {"on all the methods": ["These values are for this defect alone, spread at random, with no clusters or precipitates. The higher concentrations may be far more than the crystal can dissolve.", "A charged defect comes with free carriers or with other defects that balance its charge, and their own scattering is left out, as is any heat that carriers conduct. For a shallow dopant, the free carriers can scatter more than the dopant does.", "The charge's pull on the ions is included only within the supercell. In 16 tests in r²SCAN, carrying it on to 11 Å by Coulomb's law typically raised the added resistivity by about 10% (from −4 to +21%), so it's probably a little low here, unless other charges screen that pull. The rates at the lowest frequencies typically rose by half, and at most nearly threefold, while some others fell. In 56 more tests it moved the lowest resonance by over 10% in about a tenth, and at most by a factor of two.", "Spin–orbit coupling is left out.", "In r²SCAN, the added resistivity at 1e20 per cm³ changes by 2.1% without the finest mesh of wavevectors, by relaxation times, and by 1.6% if the second neighbours' own force constants come from the strain alone.", "In the small supercell, one k-point leaves a force of up to 0.15 eV/Å in r²SCAN on the structure that was relaxed with several. So the defect feels its periodic images strongly there, and the other methods' differences from r²SCAN are less sure.", "The pure crystal's own force constants and scattering rates were calculated once beforehand, in 86 core-hours, which the runs below leave out.", "VASP prints its BRMIX warning once in a charged cell's first, rough run, since that starts from neutral atoms' density. That one is harmless."]}, "run_times": ["r²SCAN relaxation in VASP (65 atoms): 488 s on 32 vCPUs (AMD EPYC).", "r²SCAN relaxation in VASP, 2 runs (65 to 217 atoms): 121 to 1,491 s each on 16 vCPUs (AMD EPYC).", "r²SCAN force constants in VASP, 6 runs (65 to 217 atoms): 1,294 to 3,148 s each on 16 vCPUs (AMD EPYC, Intel Xeon).", "the change in the force constants, and the supercell's stability, 8 runs: 1 to 2 s each on 4 vCPUs (AMD EPYC, Intel Xeon).", "the T-matrix, and the Boltzmann equation in phono3py, 3 runs: 274 to 402 s each on 16 vCPUs (AMD EPYC, Intel Xeon).", "the scattering's phase shifts, for any resonances, 3 runs: 70 to 111 s each on 16 vCPUs (AMD EPYC, Intel Xeon).", "HSE06 relaxation in VASP (65 atoms): 186 s on 16 vCPUs (AMD EPYC).", "HSE06 force constants in VASP (65 atoms): 1,820 s on 16 vCPUs (AMD EPYC).", "PBEsol relaxation in VASP (65 atoms): 61 s on 16 vCPUs (AMD EPYC).", "PBEsol force constants in VASP (65 atoms): 559 s on 16 vCPUs (AMD EPYC)."]}